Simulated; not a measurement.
{"formula": "AgCuGa2Se4", "space_group": "I-4", "property": "point defect", "of": {"defect": "Mg on Ga's site", "site": ["Ga", "2d", 0, 0.5, 0.75]}, "method": {"name": "r²SCAN supercell at one k-point, searched from several starting structures in PBEsol, corrected for its size, and set against HSE06's band edges", "program": "VASP 6.6.1, with our DFT code for the band edges and the permittivity, and pydefect 0.10.1 for the correction", "known_error": "Twenty-four acceptors' levels were 0.26 eV from measured ones on average, and mostly too deep; formation energies were 0.5 eV off for Schottky and Frenkel pairs, nearly all in halides, and a like calculation of neutral oxygen vacancies was 0.8 eV off."}, "notes": ["Charges from +1 to −1 were calculated, in a supercell of 48 atoms whose images lie 10.7 Å apart. There, at one mean-value k-point, away from Γ, VASP relaxed nine defect structures with PBEsol, and then, with r²SCAN, the best at each charge that the defect held. A relaxation stops, often at its first step in the second functional, once it is predicted to gain under 4 meV more in the first or 8 meV in the second, and that gain is counted. One that runs out of steps may have up to 50 meV left. The size correction (after Kumagai and Oba) uses a static permittivity of 11.4 to 11.9 by axis. Of two sites it is on the one that is lowest at a charge of −1, by 0.15 eV in PBEsol. Its other charges were started only there, and on another site its levels may differ.", "Only the nearest neighbours are listed, so longer bonds may be left out.", "The remaining notes are on the crystal's structure and ground state.", "r²SCAN puts Cu's and Ag's filled d levels too high, so such a compound's gap is typically 0.6 to 1.1 eV too narrow, and can close."], "structure": {"cell": {"a": 5.785, "c": 11.144}, "sites": [["Ag", "2a", 0, 0, 0], ["Cu", "2c", 0, 0.5, 0.25], ["Ga", "2b", 0, 0, 0.5], ["Ga", "2d", 0, 0.5, 0.75], ["Se", "8g", 0.2352, 0.2361, 0.3682]], "relaxed_in": "r²SCAN", "starting_structure": "a calculated one from the Materials Project"}, "values": {"host_band_gap_eV": 1.31, "stable_charges": [0, -1], "transition_levels": [{"charges": "0/-1", "above_valence_band_eV": 0.05, "below_conduction_band_eV": 1.26, "kind": "shallow acceptor"}], "formation_energy_with_fermi_level_at_valence_band_top_eV": {"0": 0.79, "-1": 0.84}, "formation_energy_with_fermi_level_in_mid_gap_eV": 0.19, "growth_for_these_energies": {"favours_the_defect": "most", "chemical_potentials_from_elements_at_0_K_eV": {"Mg": -2.68, "Ga": -1.56}, "in_equilibrium_with": ["the phases into which the crystal would decompose, in its place", "solid CuGaSe₂ from the Materials Project", "solid MgSe from the Materials Project", "solid Cu₂GaSe₃ from OQMD"]}}, "ground_state": {"method": "r²SCAN", "program": "our DFT code", "energy_above_hull_meV_per_atom": 11, "magnetic_order": "none"}, "notes_on_the_results": {"notes": ["Aligned by the mean electrostatic potential, HSE06's valence-band top lies 0.52 eV below r²SCAN's, and its conduction-band bottom 0.22 eV above r²SCAN's, whose gap is 0.56 eV with the supercell's settings. Unless it is said below, a deep level stays put while those edges move, so its depth changes by that edge's shift.", "The level (0/−1) is shallow: no deeper state of its hole was found by a search that began in PBEsol, and a hydrogen-like model with a calculated band mass of 0.49 free-electron masses binds it by roughly 0.05 eV.", "At a charge of −1, it has 4 Se at 2.53 Å, where Ga had 4 Se at 2.44 Å.", "These energies put the crystal 11 meV per atom above its competing phases of other formulas, which is within the functional's error, so it is taken as level with them, which narrows the chemical potentials' range or fixes them.", "With the Fermi level less than 0.47 eV below the conduction-band bottom its energy is below zero, so it would form until it had pushed the Fermi level back."]}, "run_times": {"this_property": ["Our DFT code, r²SCAN single point (8 atoms, 4×4×4 k-mesh): 13 s on 4 vCPUs (Intel Xeon).", "Our DFT code, HSE06 single point with band energies (8 atoms, 75 k-points, bands at 1 k-point): 63 s on 16 vCPUs (Intel Xeon).", "Our DFT code, r²SCAN single point with band energies (8 atoms, 5×5×5 k-mesh, bands at 4 k-points): 13 s on 4 vCPUs (Intel Xeon).", "Our DFT code, r²SCAN DFPT Γ-point phonons, permittivity and Born charges with their ground state (8 atoms, 200 k-points, further k-points of its own for the field's response): 2.5 min on 16 vCPUs (AMD EPYC).", "pydefect, finite-size charge corrections, 8 runs: 2 s each on 4 vCPUs (AMD EPYC), summing to 16 s.", "Its runs, timed or not, include those on the perfect crystal, and any on an element, but not those behind its hull of competing phases."]}}